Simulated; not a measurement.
{"formula": "La8PtCu2", "space_group": "C2/m", "property": "optical response and colour of a metal", "method": {"name": "r²SCAN", "program": "dft", "known_error": "In our tests on 21 metals, its reflectance near 633 nm missed the measured one by 4 percentage points in the median, but by 19 to 28 in copper, TiN and AuAl₂, and in an earlier test by 38 in VN."}, "notes": ["The spectrum is that of independent particles, without local fields or spin–orbit coupling. The free electrons' damping isn't calculated, but taken as 0.1 eV. The transitions between bands are smeared by 0.1 eV, and their lifetimes, which would smooth peaks and dips, are left out.", "A reflectance is a flat surface's at normal incidence, and the colour is that of its mirror reflection in daylight. They and ε are means over polarisations. The film is free-standing and has that mean ε, and the sunlight is AM1.5G. The sphere is far smaller than the wavelength, and a value for a range is a mean over photon energy.", "r²SCAN misplaces the f levels of La, so the transitions from or to them are unreliable.", "The lowest plasmon is taken as the first energy at which ε₁ rises through zero with an ε₂ under 2, or under 5 if that zero is sharp. The strongest peak of energy loss can lie far higher. Over 8 eV ε₁ often grazes zero, so the plasmon can be many eV wide, and another zero could have counted. Its energy hasn't been tested against measurement."], "structure": {"cell": {"a": 18.622, "b": 5.196, "c": 6.954, "beta": 100.96}, "sites": [["La", "4i", 0.0872, 0, 0.4416], ["La", "4i", 0.1669, 0, -0.0296], ["La", "4i", 0.3007, 0, 0.6519], ["La", "4i", 0.4664, 0, 0.2077], ["Pt", "2a", 0, 0, 0], ["Cu", "4i", 0.3104, 0, 0.2495]], "relaxed_in": "r²SCAN", "starting_structure": "a calculated one from the Alexandria database"}, "values": {"unscreened_plasma_energy_of_free_electrons_eV": 2.47, "least_unscreened_plasma_energy_over_polarisations_eV": 1.97, "polarisation_of_plasmon_and_onset": "in the direction in which the crystal conducts best", "lowest_plasmon_eV": 10.69, "interband_onset_eV": null, "reflectance_percent": {"450 nm": 60, "550 nm": 68, "633 nm": 67, "650 nm": 67}, "permittivity_at_633_nm": {"ε1": -12, "ε2": 23}, "interband_ε2": {"0.5 eV": 88, "0.75 eV": 62, "1 eV": 49, "1.25 eV": 42, "1.5 eV": 35, "2 eV": 22, "3 eV": 8.1, "5 eV": 5.9}, "plasmonic_quality_−ε1/ε2_at_633_nm": 0.49, "colour_CIELAB": {"L*": 86, "a*": -3, "b*": 6, "C*": 7}, "sunlight_absorbed_by_an_opaque_piece_percent": 34, "daylight_through_a_10_nm_film_percent": 23, "width_of_hyperbolic_range_eV": 0.0, "absorption_of_a_small_sphere_in_water_um2_per_um3": {"400 to 700 nm": 20, "700 to 1350 nm": 3.8}, "mean_interband_ε2_from_800_to_2500_nm": 52}, "ground_state": {"method": "r²SCAN", "program": "dft", "energy_above_hull_meV_per_atom": 39, "magnetic_order": "none"}, "notes_on_the_results": {"notes": ["The free electrons' plasma energy is 2.47 eV (2.8 along b, 2.5 at 22° from c and 2.0 at 33° from a). The plasmon is given for light polarised in the direction in which the crystal conducts best. That polarisation's ε₁ first rises through zero at 0.79 eV, but with an ε₂ of 52 that is too damped to count as a plasmon. The lowest zero that is sharp, or has little loss, is the plasmon at 10.69 eV.", "For light polarised in the direction in which the crystal conducts best, the ε₂ of the transitions between bands is already over 1 at 0.3 eV, the lowest energy that is looked at, so no onset is given. A clear window, in which it stays under 1 just above the plasmon, is looked for only where the plasmon lies under 5 eV.", "At 633 nm, depending on the polarisation, the reflectance runs from 65 to 69%, a contrast of 4 points.", "The absorption of a small sphere of it in water has no strong, clear peak between 0.5 and 5 eV, but rises to 90 μm² per μm³ by 5 eV. The sphere's plasmon needs ε₁ near −3.5 and a small ε₂.", "From 0.3 eV, the lowest energy that is looked at, to 1.06 eV, ε₁ is negative for one polarisation and positive for another. But to count as hyperbolic it has to be larger in size than ε₂ in both, and no such range is 0.05 eV wide. Within that stretch it comes nearest at 0.30 eV, where ε is −40 + 134i along b and 30 + 161i nearly perpendicular to the bc plane."]}, "run_times": {"this_property": ["r²SCAN single point with independent-particle optics (11 atoms, 196 k-points, 265 bands, k·p interpolation between the k-points): 1.7 min on 16 vCPUs (AMD EPYC)."]}}